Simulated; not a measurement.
{"formula": "V15Rh", "space_group": "Pm-3m", "property": "magnetic moments under pressure", "method": {"name": "r²SCAN, from cells of slightly less and more volume with the shape and atoms relaxed, at 0 K", "program": "dft", "known_error": "In our tests of r²SCAN on three strongly magnetic metals, the net moment's fall with pressure was within 12% of the measured one in two of them, but three times too small in YFe₂, and in 29 crystals whose d ln m/d ln V was 1 or more, another meta-GGA found no magnetic order in half, and typically differed by a factor of two in the rest."}, "notes": ["The remaining notes are on the crystal's structure and ground state.", "r²SCAN can give a metal moments that are too large, or that the real one lacks, and can choose the wrong order."], "caution": "The crystal's structure or ground state is in some doubt; see the notes after the results.", "structure": {"cell": {"a": 5.965}, "sites": [["V", "1a", 0, 0, 0], ["V", "3c", 0, 0.5, 0.5], ["V", "3d", 0.5, 0, 0], ["V", "8g", 0.2481, 0.2481, 0.2481], ["Rh", "1b", 0.5, 0.5, 0.5]], "relaxed_in": "r²SCAN", "starting_structure": "a guess, made by putting other elements into another crystal's structure, and relaxing or resizing it with learned potentials"}, "values": {"log_moment_slope_with_log_volume": 16.1, "hydrostatic_bulk_modulus_GPa": 184}, "ground_state": {"method": "r²SCAN", "program": "dft", "energy_above_hull_meV_per_atom": 0, "magnetic_order": "ferromagnetic", "kind_of_order_is_decided_in_this_method": false}, "notes_on_the_results": {"notes": ["With 2% less and more volume (steps of 0.02 in ln V), and the shape and atoms relaxed, in the same magnetic order, the pressure changes by +3.90 and −3.47 GPa, which is a bulk modulus of 184 GPa.", "The integral of the spin density's size, which is 0.22 μB per atom, changes by −29.47% when squeezed and by +34.86% when stretched, so d ln m/d ln V is 16.08. The net moment changes by −0.528 and +0.602 μB per formula unit.", "The remaining notes are on the crystal's structure and ground state.", "The magnetic order is undecided, since the lowest states are too close to rank with confidence."]}, "run_times": {"this_property": ["r²SCAN relaxation in a fixed cell, 4 runs (16 atoms, 500 k-points, spin-polarised, 3 steps): 31 to 37 s each on 16 vCPUs (AMD EPYC), summing to 2.2 min."]}}